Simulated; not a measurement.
{"formula": "TmPtSn", "space_group": "P-62m", "property": "plasma frequency and Fermi velocity", "method": {"name": "r²SCAN", "program": "Our DFT code and BoltzTraP2 26.3.1", "known_error": "In our tests on 28 metals, its plasma frequencies missed the measured ones by 13% in the median and were mostly too high, most of all in the magnets Fe and FeSn, at 1.7 and 2.6 times the measured."}, "notes": ["BoltzTraP2 interpolated the bands from 108 irreducible k-points. The sums over the Fermi surface are at 300 K, without spin–orbit coupling. The plasma frequency is Drude's, unscreened. All electrons are taken to have one mean free path λ, which isn't calculated. Correlations that make electrons heavier are left out.", "The remaining notes are on the crystal's structure and ground state.", "Tm is calculated as trivalent, with its 4f electrons held in the core, so their moment and levels are left out. Its PAW file is pslibrary's, regenerated with an added f projector that was set by agreement with VASP.", "The ground state's values with spin–orbit coupling are our DFT code's without it, plus the changes that VASP finds in r²SCAN, since our DFT code can't add it with our PAW files that hold 4f electrons in the core."], "caution": "The crystal's structure or ground state is in some doubt; see the notes after the results.", "values": {"plasma_frequency_eV": 3.13, "rms_fermi_velocity_1e5_m_per_s": 5.21, "resistivity_times_mean_free_path_1e-16_ohm_m2": 27.5, "lowest_plasma_frequency_eV": 2.41, "highest_plasma_frequency_eV": 4.2, "resistivity_times_mean_free_path_along_best_axis_1e-16_ohm_m2": 14.8, "resistivity_times_mean_free_path_along_worst_axis_1e-16_ohm_m2": 48.3}, "structure": {"cell": {"a": 7.425, "c": 3.953}, "sites": [["Tm", "3f", 0.4036, 0, 0], ["Pt", "1a", 0, 0, 0], ["Pt", "2d", "1/3", "2/3", 0.5], ["Sn", "3g", 0.7391, 0, 0.5]], "relaxed_in": "r²SCAN", "starting_structure": "a calculated one from the Materials Project"}, "ground_state": {"method": "r²SCAN", "program": "our DFT code", "energy_above_hull_meV_per_atom": 0, "magnetic_order_without_4f_moments": "none"}, "notes_on_the_results": {"notes": ["The plasma frequency is 2.41 eV in the ab plane and 4.20 along c, with a root mean square of 3.13. On their own k-mesh, these sums have 0.29 states per eV and atom at the Fermi level.", "The resistivity times λ is 48.3 × 10⁻¹⁶ Ω m² in the ab plane and 14.8 along c, with a harmonic mean of 27.5.", "The remaining notes are on the crystal's structure and ground state.", "Learned potentials relaxed some other structures of this formula and put them higher, and DFT didn't calculate them, so one may still be lower."]}, "run_times": {"this_property": ["Our DFT code, r²SCAN single point with band energies, 2 runs (9 atoms, 270 k-points): 42 s (bands at 56 k-points) and 53 s (bands at 108 k-points) on 4 vCPUs (AMD EPYC).", "Our DFT code, r²SCAN single point with band energies (9 atoms, 270 k-points, bands at 320 k-points): 25 s on 16 vCPUs (AMD EPYC).", "BoltzTraP2, band interpolation and Boltzmann transport, 2 runs (9 atoms, 5 bands): 6 s (56 irreducible k-points) and 6 s (108 irreducible k-points) on 4 vCPUs (AMD EPYC).", "Together these used 14 vCPU-minutes."]}}